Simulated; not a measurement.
{"formula": "LaAl", "space_group": "Pbcm", "property": "relaxed structure and formation energy", "method": {"name": "r²SCAN", "program": "dft", "known_error": "On alloys and other crystals with few anions or none in our tests, it missed measured formation enthalpies by 0.05 eV per atom and volumes by 1.5% on average. Its competing phases and elements may have used any of our builds. Put on one zero, their energies agreed within 0.13 meV per atom in nine of ten, but about one magnetic run in fifty ended in another state."}, "notes": ["A learned potential took the relaxation's first steps, and DFT finished it. No distortion of lower symmetry was looked for, except any that an order of spins or orbitals brings, so the crystal may be unstable against one.", "The hull is built from a list of measured and predicted phases of these elements, in the same method. Most of those were relaxed by a learned potential and then loosely by DFT, which in a few left the potential's cell as it was.", "The states at the Fermi level are averaged over about 0.1 eV.", "A label such as La1 counts that element's sites, in the structure's order.", "The formation energy is relative to double hcp La and fcc Al."], "values": {"formation_energy_eV_per_atom": -0.463, "energy_above_hull_meV_per_atom": 0, "cohesive_energy_eV_per_atom": 4.22, "band_gap_eV": 0.0, "states_at_fermi_level_per_eV_per_atom": 0.3, "unenhanced_sommerfeld_coefficient_mJ_per_K2_per_mol_of_atoms": 0.72, "density_g_per_cm3": 5.16, "volume_Å3_per_atom": 26.71, "magnetic_order": "none", "dimensions_of_bonding": 3, "is_polar": false, "nearest_neighbours_Å": {"Al–Al": 2.76, "La–Al": 3.23}, "neighbours": {"La1": "8 Al at 3.23 to 3.60 Å and 5 La (1 at 3.29, 2 at 3.59 and 2 at 3.77 Å)", "La2": "8 Al at 3.23 to 3.60 Å and 5 La (1 at 3.29, 2 at 3.54 and 2 at 3.77 Å)", "Al1": "4 Al (2 at 2.76 and 2 at 2.91 Å) and 8 La (2 at 3.46, 2 at 3.47 and 4 at 3.60 Å) [icosahedron]", "Al2": "2 Al at 2.76 Å (64° apart) and 8 La at 3.23 to 3.39 Å"}, "lowest_mixture_of_other_formulas": [{"formula": "La16Al13", "space_group": "P-62m", "share_of_atoms": 0.763, "formation_energy_eV_per_atom": -0.417, "structure_is_from": "the Materials Project"}, {"formula": "LaAl2", "space_group": "Fd-3m", "share_of_atoms": 0.237, "formation_energy_eV_per_atom": -0.541, "structure_is_from": "the Materials Project"}], "energy_above_that_mixture_meV_per_atom": -16}, "measured": ["Measured on AlLa (Cmcm): Sommerfeld coefficient 1 mJ/(K² mol of atoms) (from the low-temperature heat capacity, on a single crystal).", "Measured on AlLa (Cmcm): band gap 0 eV (a metal, no gap).", "Measured on LaAl (Cmcm): density 5.145 g/cm³ (X-ray density)."], "structure": {"cell": {"a": 6.079, "b": 12.079, "c": 5.819}, "sites": [["La", "4d", 0.0896, 0.1629, 0.25], ["La", "4d", 0.334, 0.4934, 0.25], ["Al", "4c", 0.5763, 0.25, 0], ["Al", "4d", 0.1707, 0.8962, 0.25]], "relaxed_in": "r²SCAN", "before_relaxation": {"source": "a guess, made by putting other elements into another crystal's structure, and relaxing or resizing it with learned potentials", "space_group": "Pbcm", "cell": {"a": 6.09, "b": 12.036, "c": 5.791}, "sites": [["La", "4d", 0.0805, 0.1602, 0.25], ["La", "4d", 0.3283, 0.4875, 0.25], ["Al", "4c", 0.5708, 0.25, 0], ["Al", "4d", 0.1758, 0.8954, 0.25]]}}, "notes_on_the_results": {"notes": ["Another structure of this formula, one from the Materials Project in space group Cmcm, lies 3 meV per atom below the crystal, which counts as a tie, and has nearly the same volume.", "The relaxed crystal is itself among the listed phases, one built by analogy with a form of PrAl.", "No lower state came from starting with parallel spins."]}, "run_times": {"relaxation_and_ground_state": ["The learned potential PET-MAD, first guess at the structure, which DFT may not use (16 atoms): 9 s on 4 vCPUs (AMD EPYC).", "r²SCAN single point, 2 runs (16 atoms): 16 s (72 k-points, light settings) and 39 s (24 k-points, spin-polarised) on 4 vCPUs (AMD EPYC).", "r²SCAN single point, 3 runs (16 atoms): from 10 s (216 k-points) to 11 s (72 k-points, spin-polarised, light settings) on 16 vCPUs (AMD EPYC), summing to 32 s.", "r²SCAN relaxation (16 atoms, 100 k-points, 6 steps): 14 s on 16 vCPUs (AMD EPYC).", "r²SCAN single point with band energies (16 atoms, 120 k-points, bands at 127 k-points): 18 s on 16 vCPUs (AMD EPYC).", "Together these used 21 vCPU-minutes."]}}